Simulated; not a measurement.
{"formula": "La2Zr2O7", "space_group": "Fd-3m", "property": "effective masses", "method": {"name": "r²SCAN without spin–orbit coupling or phonons, as the bare bands' conductivity masses, averaged over each edge's carriers at 300 K", "program": "The DFT code and BoltzTraP2 26.3.1", "known_error": "In our tests against HSE06 with spin–orbit coupling, r²SCAN's mean masses were 8% off for the electrons of 12 semiconductors and 13% off for the holes of nine, which were mostly too light."}, "notes": ["The distance to the next band is the least at one k-point, among the states within 0.1 eV of the edge.", "A density-of-states mass gives the effective density of states at 300 K, and can lie under the conductivity mass where a band isn't parabolic.", "Spin–orbit coupling splits a degenerate valence top, and in our tests on nine cubic crystals made the holes' density-of-states mass 1.8 times lighter.", "The remaining notes are on the crystal's structure and ground state.", "The gap in r²SCAN is typically 20 to 30% too narrow, by our tests."], "caution": "The crystal's structure or ground state is in some doubt; see the notes after the results.", "structure": {"origin_choice": 2, "cell": {"a": 10.814}, "sites": [["La", "16c", 0, 0, 0], ["Zr", "16d", 0.5, 0.5, 0.5], ["O", "8a", 0.125, 0.125, 0.125], ["O", "48f", 0.4184, 0.125, 0.125]], "relaxed_in": "r²SCAN", "starting_structure": "a measured one from the Crystallography Open Database"}, "values": {"electron_mass_mₑ": 1.5, "electron_density_of_states_mass_mₑ": 1.3, "effective_density_of_conduction_states_at_300_K_per_cm3": 3.6e+19, "conduction_bottom_at": "Γ", "distance_to_the_next_conduction_band_eV": 0.46, "hole_mass_mₑ": 1.8, "hole_density_of_states_mass_mₑ": 6.0, "effective_density_of_valence_states_at_300_K_per_cm3": 3.7e+20, "valence_top_at": "Γ", "distance_to_the_next_valence_band_eV": 0.0}, "ground_state": {"method": "r²SCAN", "program": "dft", "energy_above_hull_meV_per_atom": 0, "magnetic_order": "none"}, "notes_on_the_results": {"notes": ["Three bands meet at the valence top.", "The remaining notes are on the crystal's structure and ground state.", "Learned potentials relaxed some other structures of this formula and put them higher, and DFT didn't calculate them, so one may still be lower."]}, "run_times": {"this_property": ["r²SCAN single point with band energies, 2 runs (22 atoms, 3×3×3 k-mesh): 8 s (bands at 16 k-points) and 10 s (bands at 8 k-points) on 4 vCPUs.", "r²SCAN single point with band energies, 4 runs (22 atoms, 3×3×3 k-mesh): from 13 s (bands at 80 k-points) to 45 s (bands at 320 k-points) on 16 vCPUs, summing to 2.1 min.", "BoltzTraP2, band interpolation and Boltzmann transport (22 atoms, 10 bands, 280 irreducible k-points): 10 s on 4 vCPUs (AMD EPYC).", "Together these used 35 vCPU-minutes."]}}